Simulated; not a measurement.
{"formula": "Zr2Sb", "space_group": "P-62m", "property": "relaxed structure and formation energy", "method": {"name": "r²SCAN", "program": "dft", "known_error": "On compounds other than oxides and halides in our tests, it missed measured formation enthalpies by 0.06 eV per atom and volumes by 1.6% on average. Its competing phases and elements may have used any of our builds. Put on one zero, their energies agreed within 0.13 meV per atom in nine of ten, but about one magnetic run in fifty ended in another state."}, "notes": ["A learned potential took the relaxation's first steps, and DFT finished it. No distortion of lower symmetry was looked for, except any that an order of spins or orbitals brings, so the crystal may be unstable against one.", "The values with spin–orbit coupling rest on a further run, with no atom moved. All the others leave it out.", "The hull is built from a list of measured and predicted phases of these elements, in the same method. Most of those were relaxed by a learned potential and then loosely by DFT, which in a few left the potential's cell as it was.", "In our tests the cohesive energies of 22 transition metals missed by 0.4 eV per atom on average, and a compound carries its elements' errors in proportion.", "The states at the Fermi level are averaged over about 0.1 eV.", "A label such as Zr1 counts that element's sites, in the structure's order.", "The formation energy is relative to ω-Zr (lower in r²SCAN than its usual form) and rhombohedral Sb."], "values": {"formation_energy_eV_per_atom": -0.7, "energy_above_hull_meV_per_atom": 45, "cohesive_energy_eV_per_atom": 5.34, "band_gap_eV": 0.0, "states_at_fermi_level_per_eV_per_atom": 1.01, "unenhanced_sommerfeld_coefficient_mJ_per_K2_per_mol_of_atoms": 2.38, "density_g_per_cm3": 7.38, "volume_Å3_per_atom": 22.82, "magnetic_order": "none", "formation_energy_with_spin_orbit_eV_per_atom": -0.7, "band_gap_with_spin_orbit_eV": 0.0, "states_at_fermi_level_with_spin_orbit_per_eV_per_atom": 0.95, "dimensions_of_bonding": 3, "is_polar": false, "nearest_neighbours_Å": {"Zr–Sb": 2.82}, "neighbours": {"Zr1": "5 Sb (4 at 3.08 and 1 at 3.13 Å) and 6 Zr (2 at 3.27 and 4 at 3.39 Å)", "Zr2": "4 Sb (2 at 2.82 and 2 at 2.90 Å) and 8 Zr (2 at 3.27, 4 at 3.39 and 2 at 3.42 Å)", "Sb1": "9 Zr (6 at 2.82 and 3 at 3.13 Å) [tricapped trigonal prism]", "Sb2": "9 Zr (3 at 2.90 and 6 at 3.08 Å)"}, "lowest_mixture_of_other_formulas": [{"formula": "Zr7Sb4", "space_group": "C2/m", "share_of_atoms": 0.733, "formation_energy_eV_per_atom": -0.77, "structure_is_by_analogy": true}, {"formula": "Zr3Sb", "space_group": "I-4", "share_of_atoms": 0.267, "formation_energy_eV_per_atom": -0.577, "structure_is_from": "the Materials Project"}], "energy_above_that_mixture_meV_per_atom": 18}, "structure": {"cell": {"a": 7.689, "c": 4.013}, "sites": [["Zr", "3f", 0.4065, 0, 0], ["Zr", "3g", 0.7428, 0, 0.5], ["Sb", "1a", 0, 0, 0], ["Sb", "2d", "1/3", "2/3", 0.5]], "relaxed_in": "r²SCAN", "before_relaxation": {"source": "a calculated one from the Alexandria database", "space_group": "P-62m", "cell": {"a": 7.712, "c": 4.012}, "sites": [["Zr", "3f", 0.4068, 0, 0], ["Zr", "3g", 0.7421, 0, 0.5], ["Sb", "1a", 0, 0, 0], ["Sb", "2d", "1/3", "2/3", 0.5]]}}, "notes_on_the_results": {"notes": ["The crystal lies 45 meV per atom above another structure of this formula, one from the Materials Project in space group I4/mmm. That structure has a formation energy of −0.745 eV per atom and 22.7 Å³ per atom, and is listed with 6 atoms in its primitive cell. On its own mesh of k-points, that structure's gap is zero in r²SCAN. The Materials Project or the COD lists a sample in that space group.", "No lower state came from starting with parallel or opposed spins."]}, "run_times": {"relaxation_and_ground_state": ["The learned potential PET-MAD, first guess at the structure, which DFT may not use (9 atoms): 11 s on 4 vCPUs (AMD EPYC).", "r²SCAN single point, 13 runs (9 atoms): from 14 s (250 k-points, light settings) to 48 s (225 k-points, spin-polarised, light settings) on 4 vCPUs (Intel Xeon), summing to 6.2 min.", "r²SCAN single point, 6 runs (18 atoms, spin-polarised, light settings): from 19 s (5×5×5 k-mesh) to 83 s (162 k-points) on 16 vCPUs (Intel Xeon), summing to 4.5 min.", "r²SCAN relaxation (9 atoms, 250 k-points, 5 steps): 32 s on 4 vCPUs (Intel Xeon).", "r²SCAN single point with band energies (9 atoms, 250 k-points, bands at 120 k-points): 19 s on 16 vCPUs (Intel Xeon).", "r²SCAN single point with density of states (9 atoms, 112 k-points, 896-point k-mesh for the density of states): 22 s on 4 vCPUs (Intel Xeon).", "r²SCAN+SOC single point with density of states (9 atoms, 112 k-points, 896-point k-mesh for the density of states): 47 s on 16 vCPUs (Intel Xeon).", "Together these used 2.0 vCPU-hours."]}}